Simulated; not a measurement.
{"formula": "Sr3CaMg4", "space_group": "P4/mmm", "property": "optical response and colour of a metal", "method": {"name": "r²SCAN", "program": "dft", "known_error": "In our tests on 21 metals, its reflectance near 633 nm missed the measured one by 4 percentage points in the median, but by 19 to 28 in copper, TiN and AuAl₂, and in an earlier test by 38 in VN."}, "notes": ["The spectrum is that of independent particles, without local fields or spin–orbit coupling. The free electrons' damping isn't calculated, but taken as 0.1 eV. The transitions between bands are smeared by 0.1 eV, and their lifetimes, which would smooth peaks and dips, are left out.", "A reflectance is a flat surface's at normal incidence, and the colour is that of its mirror reflection in daylight. They and ε are means over polarisations. The film is free-standing and has that mean ε, and the sunlight is AM1.5G. The sphere is far smaller than the wavelength, and a value for a range is a mean over photon energy. The dip is the lowest clear local minimum from 390 to 750 nm, and its place is only rough.", "The lowest plasmon is taken as the first energy at which ε₁ rises through zero with an ε₂ under 2, or under 5 if that zero is sharp. The strongest peak of energy loss can lie far higher. Over 8 eV ε₁ often grazes zero, so the plasmon can be many eV wide, and another zero could have counted. Its energy hasn't been tested against measurement."], "structure": {"cell": {"a": 4.125, "c": 16.708}, "sites": [["Sr", "1a", 0, 0, 0], ["Sr", "2g", 0, 0, 0.2578], ["Ca", "1b", 0, 0, 0.5], ["Mg", "2h", 0.5, 0.5, 0.1287], ["Mg", "2h", 0.5, 0.5, 0.39]], "relaxed_in": "r²SCAN", "starting_structure": "a calculated one from the Alexandria database"}, "values": {"unscreened_plasma_energy_of_free_electrons_eV": 4.66, "least_unscreened_plasma_energy_over_polarisations_eV": 4.56, "polarisation_of_plasmon_and_onset": "none, as they are those of the mean ε", "lowest_plasmon_eV": 9.29, "interband_onset_eV": null, "reflectance_percent": {"450 nm": 59, "550 nm": 61, "633 nm": 55, "650 nm": 54}, "permittivity_at_633_nm": {"ε1": -4.8, "ε2": 12}, "dip_in_reflectance": {"wavelength_nm": 680, "reflectance_percent": 53}, "interband_ε2": {"0.5 eV": 43, "0.75 eV": 16, "1 eV": 11, "1.25 eV": 9.1, "1.5 eV": 8.2, "2 eV": 11, "3 eV": 4.5, "5 eV": 1.6}, "plasmonic_quality_−ε1/ε2_at_633_nm": 0.41, "colour_CIELAB": {"L*": 82, "a*": -5, "b*": 1, "C*": 5}, "sunlight_absorbed_by_an_opaque_piece_percent": 33, "daylight_through_a_10_nm_film_percent": 38, "width_of_hyperbolic_range_eV": 0.0, "absorption_of_a_small_sphere_in_water_um2_per_um3": {"400 to 700 nm": 35, "700 to 1350 nm": 9.6}, "mean_interband_ε2_from_800_to_2500_nm": 14}, "ground_state": {"method": "r²SCAN", "program": "dft", "energy_above_hull_meV_per_atom": 38, "magnetic_order": "none"}, "notes_on_the_results": {"notes": ["The free electrons' plasma energy is 4.66 eV (4.7 across c and 4.6 along c). With the transitions between bands, the lowest plasmon lies at 9.29 eV, where the mean ε₁ rises through zero and ε₂, with the free electrons' part, is 0.22.", "Up to 8 eV, the mean ε₂ of the transitions between bands has a local peak of 11 at 2.0 eV. It is already over 1 at 0.3 eV, the lowest energy that is looked at, so no onset is given. A clear window, in which it stays under 1 just above the plasmon, is looked for only where the plasmon lies under 5 eV.", "Between 0.5 and 5 eV, a small sphere of it in water absorbs with its most prominent peak at 4.26 eV, where its cross-section for each volume is 204 μm² per μm³ and ε is −2.8 + 2.0i. The sphere's plasmon needs ε₁ near −3.5 and a small ε₂."]}, "run_times": {"this_property": ["r²SCAN single point with independent-particle optics (8 atoms, 256 k-points, 128-point k-mesh for the optics, 140 bands, k·p interpolation between the k-points): 84 s on 4 vCPUs (AMD EPYC)."]}}